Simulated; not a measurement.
{"formula": "NpCl6", "space_group": "R-3", "property": "band gap", "method": {"name": "HSE06, without phonons or spin–orbit coupling", "program": "dft", "known_error": "We have no test on such magnets, and in our tests on four magnetic dioxides of actinides HSE06 missed the measured gap by 0.3 eV on average."}, "notes": ["Whether the gap is direct is judged in the zone of the magnetic cell, which is twice as large as the crystal's primitive cell and folds its bands.", "Spin–orbit coupling, which is left out, splits a partly filled f shell, and may change this gap markedly.", "The remaining notes are on the crystal's structure and ground state.", "A partly filled 5f shell has several states in r²SCAN, and a calculation can end in one that is up to 0.1 eV per atom above the lowest, with another gap and another ranking of the magnetic orders.", "The ground state's moments on neptunium are the spins alone, without the orbital moments that spin–orbit coupling brings. The real moments on neptunium, and their order, may be quite different, or they may vanish.", "r²SCAN puts the filled 5f levels of neptunium too high and the empty ones too low, so the real gap may be much wider than r²SCAN's, as it was by 1.5 to 2 eV in our tests of three dioxides.", "r²SCAN+rVV10 can choose the wrong magnetic order, or give one to a crystal that really has none."], "values": {"band_gap_eV": 2.67, "gap_type": "indirect", "least_direct_gap_eV": 2.71, "band_gap_with_spin_orbit_eV": null}, "structure": {"cell": {"a": 6.28, "c": 17.398}, "sites": [["Np", "3a", 0, 0, 0], ["Cl", "18f", 0.0184, 0.3476, 0.585]], "relaxed_in": "r²SCAN+rVV10", "starting_structure": "a calculated one, made by putting other elements into a structure from the Materials Project or the Crystallography Open Database and relaxing it with the learned potential PET-OMat"}, "ground_state": {"method": "r²SCAN+rVV10", "program": "dft", "energy_above_hull_meV_per_atom": 0, "band_gap_eV": 1.84, "band_gap_with_spin_orbit_eV": 1.72, "magnetic_order": "antiferromagnetic"}, "notes_on_the_results": {"notes": ["HSE06 with spin–orbit coupling isn't set up here for magnets. The change that the coupling makes in r²SCAN+rVV10 would leave a gap of 2.55 eV, but what it does to this partly filled shell there needn't hold in HSE06."]}, "run_times": {"this_property": ["HSE06 single point with band energies (14 atoms, 25 k-points, bands at 7 k-points, spin-polarised): 9.3 min on 16 vCPUs (Intel Xeon).", "PBEsol+U single point, 2 runs (14 atoms, 16 k-points, spin-polarised): 10 to 12 s each on 4 vCPUs (Intel Xeon).", "PBEsol+U search for the lowest filling of the orbitals (14 atoms, 16 k-points, spin-polarised, light settings): 13 s on 4 vCPUs (Intel Xeon).", "HSE06 single point (14 atoms, 25 k-points, spin-polarised): 2.4 min on 16 vCPUs (Intel Xeon).", "Together these used 3.2 vCPU-hours."]}}